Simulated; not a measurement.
{"formula": "Ca3EuI8", "space_group": "R-3m", "property": "magnetocrystalline anisotropy and orbital moments", "method": {"name": "r²SCAN with spin–orbit coupling, in the projected form, by second variation, and then self-consistently", "program": "dft", "known_error": "On insulators of Gd and Eu in our tests, the results that passed our checks missed the measured anisotropy by up to 0.4 meV for each such atom. r²SCAN has no unique form for spins that can tilt. On 60 random magnets with small cells, in the DFT code but with older PAW data and coarser k-meshes, the spin–orbit part in its multicollinear form, which we trust less, differed from the projected form's by a median of 21%, and had the other sign for 6."}, "notes": ["These values belong to the calculated collinear order, which may well not be the real one, and another order would have others.", "A half-filled f shell has next to no orbital moment, so its own anisotropy is small. In our tests on gadolinium and on compounds of it and of europium, the results that passed our checks missed the measured anisotropy by up to 0.4 meV for each such atom in insulators, in r²SCAN, and by up to 1.8 in metals, in PBEsol. Semilocal functionals put europium's filled f levels too high, so where they come near the Fermi level the miss can be larger. In our tests on its compounds they mostly came so near that no result passed them.", "The anisotropy is for 0 K, and includes the dipolar energy. We haven't tested the orbital moments against measurements.", "The remaining notes are on the crystal's structure and ground state.", "r²SCAN can make the volume of a compound of divalent Eu 5% too small.", "r²SCAN puts europium's filled 4f states too high, so the real gap may be much wider than r²SCAN's.", "With spin–orbit coupling a gap in r²SCAN+rVV10 is usually too narrow, so it needn't be nearer the real one than the gap without.", "r²SCAN+rVV10 can choose the wrong magnetic order, or give one to a crystal that really has none."], "caution": "Some of these results are doubtful; see the notes after them.", "structure": {"cell": {"a": 9.037, "c": 21.021}, "sites": [["Ca", "9d", 0.5, 0, 0.5], ["Eu", "3b", 0, 0, 0.5], ["I", "6c", 0, 0, 0.2504], ["I", "18h", 0.1622, 0.8378, 0.0817]], "relaxed_in": "r²SCAN+rVV10", "starting_structure": "a guess, made by putting other elements into another crystal's structure, and relaxing or resizing it with learned potentials"}, "values": {"anisotropy_constant_MJ_per_m3": 0.052, "anisotropy_energy_meV_per_magnetic_atom": 0.16, "easy_axis": "c", "direction_is_clear_of_the_known_error": false, "spin_magnetisation_T": 0.16, "orbital_moments_μB": {"spins along c": {"Eu": -0.006}, "spins along a": {"Eu": -0.005}}}, "ground_state": {"method": "r²SCAN+rVV10", "program": "dft", "energy_above_hull_meV_per_atom": 7, "magnetic_order": "ferromagnetic", "kind_of_order_is_decided_in_this_method": false}, "notes_on_the_results": {"notes": ["Spin–orbit coupling is added to the collinear state by second variation, and then self-consistently. In r²SCAN the spin moments within atomic spheres are Eu 6.93 μB. Without spin–orbit coupling, and on a rough k-mesh, the gap is about 1.3 eV. With the coupling, the narrowest in the self-consistent runs is 0.95 eV.", "The easy axis comes out as c. Spins at right angles to it, along a, cost 0.160 meV per magnetic atom more, so K = 0.052 MJ/m³. K is less than semilocal functionals can miss by for half-filled f shells, so which direction is easier isn't settled.", "In meV per magnetic atom, the energy along a less that along c is made of +0.156 from spin–orbit coupling in second variation, +0.003 from making it self-consistent and +0.001 from the dipolar fields between the atoms (without a sample's shape). Half the change in each element's spin–orbit energy is Ca −0.001, Eu +0.137, I +0.022. That splits what two elements cause together equally between them, and would add up to the first part if second order were exact.", "Orbital moments are means over a site's atoms, projected on orthogonalised (Löwdin) atomic orbitals, in second variation, and positive where parallel to the atom's spin.", "The anisotropy field 2|K|/M would be 0.79 T and the hardness 1.55, but no field, magnetic hardness or energy product is given as a value, since K's sign isn't settled.", "The dipolar part is summed over the spin density of the run without spin–orbit coupling. It leaves out each atom's field on itself, taking an atom to be all the points that lie nearest to it.", "In its projected form, r²SCAN sees the spin density only along the direction that is being tested, so a tilt of the spins away from that direction has no exchange field.", "The finest k-mesh has 216 points, with a smearing of 0.05 eV. The directions are compared by their free energies at that smearing. The PAW data and the cutoff, of 429 eV, are the defaults of the DFT code.", "The remaining notes are on the crystal's structure and ground state.", "The crystal's relaxation began in space group C2/m with 12 atoms in the primitive cell, and ended within 0.03 Å of the higher symmetry of space group R-3m.", "The magnetic order is undecided, since the lowest states are too close to rank with confidence. The spins lie 8.7 Å or more apart and hardly couple, so they would be paramagnetic at all but the lowest temperatures.", "The gap depends on the order: in r²SCAN+rVV10 and on the same k-points, another state, with opposed spins and no net moment, has a gap that is 0.06 eV wider."]}, "run_times": {"this_property": ["r²SCAN single point (12 atoms, 3×3×3 k-mesh, spin-polarised): 5 s on 16 vCPUs (Intel Xeon).", "NumPy and SciPy, dipolar sum over the spin density: 4 s on 16 vCPUs (Intel Xeon).", "r²SCAN single point with force-theorem magnetic anisotropy, continued from the converged state (12 atoms, 3×3×3 k-mesh, 6×6×6 k-mesh for the non-self-consistent bands, spin-polarised): 28 s on 16 vCPUs (Intel Xeon).", "r²SCAN+SOC single point, 2 runs (12 atoms, 6×6×6 k-mesh, non-collinear): 48 to 87 s each on 16 vCPUs (Intel Xeon).", "Together these used 46 vCPU-minutes."]}}